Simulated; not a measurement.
{"formula": "CdS", "space_group": "P6_3mc", "property": "shifts of the vibrations at Γ with pressure", "method": {"name": "harmonic modes at Γ, from force constants by displacements in r²SCAN+rVV10, in cells with 2% less and more volume, with the shape and atoms relaxed", "program": "The DFT code, with our own scripts for the modes and their slopes", "known_error": "In our tests on 14 insulators without moments, half of 62 measured slopes, all under 10 cm⁻¹ per GPa, were met within 0.4, and nine in ten within 1.1."}, "notes": ["A Grüneisen parameter is −d ln ν/d ln V, and a slope is that times the frequency over the bulk modulus, both at zero pressure and 0 K.", "Under 50 cm⁻¹ neither a Grüneisen parameter nor a slope counts as a value, since a small error in the forces can change them much.", "In our tests, two codes' Grüneisen parameters differed by up to 0.15 for lines above 170 cm⁻¹, and mostly by up to 0.4 for those from 90 to 150, and none under 90 was compared. For a line near 90 cm⁻¹ that pressure softens fast, they were −5.9 and −4.4.", "Polar modes are taken at their transverse frequencies.", "The remaining notes are on the crystal's structure and ground state.", "A crystal with this formula and space group has been made, but this one began from another, predicted structure, and needn't have the same arrangement of atoms.", "The gap in r²SCAN+rVV10 is typically 20 to 30% too narrow, by our tests."], "values": {"highest_mode_slope_cm-1_per_GPa": 6.7, "highest_mode_gruneisen_parameter": 1.4, "least_gruneisen_parameter_of_modes_from_50_cm-1": 0.8, "modes": [{"frequency_cm-1": 32, "symmetry": "E2", "allowed_in": "Raman", "gruneisen_parameter": null, "slope_cm-1_per_GPa": null, "kinetic_energy_and_motion": "Cd 81%, S 19%"}, {"frequency_cm-1": 33, "symmetry": "E2", "allowed_in": "Raman", "gruneisen_parameter": null, "slope_cm-1_per_GPa": null, "kinetic_energy_and_motion": "Cd 81%, S 19%"}, {"frequency_cm-1": 39, "symmetry": "E1", "allowed_in": "Raman and infrared", "gruneisen_parameter": null, "slope_cm-1_per_GPa": null, "kinetic_energy_and_motion": "Cd 83%, S 17%"}, {"frequency_cm-1": 98, "symmetry": "B1", "allowed_in": "neither Raman nor infrared", "gruneisen_parameter": 1.0, "slope_cm-1_per_GPa": 1.5, "kinetic_energy_and_motion": "Cd 87%"}, {"frequency_cm-1": 99, "symmetry": "B1", "allowed_in": "neither Raman nor infrared", "gruneisen_parameter": 1.0, "slope_cm-1_per_GPa": 1.6, "kinetic_energy_and_motion": "Cd 87%"}, {"frequency_cm-1": 136, "symmetry": "A1", "allowed_in": "Raman and infrared", "gruneisen_parameter": 0.8, "slope_cm-1_per_GPa": 1.7, "kinetic_energy_and_motion": "Cd 97%"}, {"frequency_cm-1": 232, "symmetry": "A1", "allowed_in": "Raman and infrared", "gruneisen_parameter": 1.85, "slope_cm-1_per_GPa": 6.8, "kinetic_energy_and_motion": "S 78%, Cd 22%; stretches Cd–S"}, {"frequency_cm-1": 236, "symmetry": "E1", "allowed_in": "Raman and infrared", "gruneisen_parameter": 1.79, "slope_cm-1_per_GPa": 6.7, "kinetic_energy_and_motion": "S 78%, Cd 22%; stretches Cd–S"}, {"frequency_cm-1": 243, "symmetry": "E2", "allowed_in": "Raman", "gruneisen_parameter": 1.81, "slope_cm-1_per_GPa": 7.0, "kinetic_energy_and_motion": "S 81%, Cd 19%; stretches Cd–S"}, {"frequency_cm-1": 246, "symmetry": "E2", "allowed_in": "Raman", "gruneisen_parameter": 1.79, "slope_cm-1_per_GPa": 7.0, "kinetic_energy_and_motion": "S 81%, Cd 19%; stretches Cd–S"}, {"frequency_cm-1": 253, "symmetry": "E1", "allowed_in": "Raman and infrared", "gruneisen_parameter": 1.8, "slope_cm-1_per_GPa": 7.2, "kinetic_energy_and_motion": "S 83%, Cd 17%; stretches Cd–S"}, {"frequency_cm-1": 298, "symmetry": "B1", "allowed_in": "neither Raman nor infrared", "gruneisen_parameter": 1.26, "slope_cm-1_per_GPa": 6.0, "kinetic_energy_and_motion": "S 87%; stretches Cd–S"}, {"frequency_cm-1": 299, "symmetry": "B1", "allowed_in": "neither Raman nor infrared", "gruneisen_parameter": 1.24, "slope_cm-1_per_GPa": 5.9, "kinetic_energy_and_motion": "S 87%; stretches Cd–S"}, {"frequency_cm-1": 301, "symmetry": "A1", "allowed_in": "Raman and infrared", "gruneisen_parameter": 1.4, "slope_cm-1_per_GPa": 6.7, "kinetic_energy_and_motion": "S 97%; stretches Cd–S"}], "bulk_modulus_GPa": 63, "percent_change_of_axes_for_1_percent_of_volume": {"a": 0.34, "c": 0.33}}, "measured": ["Measured on CdS (hexagonal, P63mc): bulk modulus 59 GPa (polycrystal, 293 K).", "Measured on CdS (wurtzite, P63mc): bulk modulus 62 GPa (298 K)."], "structure": {"cell": {"a": 4.141, "c": 13.489}, "sites": [["Cd", "2a", 0, 0, 0], ["Cd", "2b", "1/3", "2/3", 0.2502], ["S", "2a", 0, 0, 0.188], ["S", "2b", "1/3", "2/3", 0.4382]], "relaxed_in": "r²SCAN+rVV10", "starting_structure": "a calculated one from the Alexandria database"}, "ground_state": {"method": "r²SCAN+rVV10", "program": "dft", "energy_above_hull_meV_per_atom": 0, "magnetic_order": "none"}, "notes_on_the_results": {"notes": ["A separate calculation of its harmonic spectrum, by frozen waves, found no imaginary mode at its own wavevectors."]}, "run_times": {"this_property": ["r²SCAN+rVV10 relaxation in a fixed cell, 5 runs (8 atoms, 243 k-points): from 5 s (1 step) to 10 s (3 steps) on 16 vCPUs, summing to 38 s.", "r²SCAN+rVV10 finite-difference Γ-point phonons with their ground state, 3 runs (8 atoms, 98 k-points): 22 to 25 s each on 16 vCPUs (AMD EPYC), summing to 71 s.", "Together these used 29 vCPU-minutes."]}}